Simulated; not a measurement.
{"formula": "Cu3SnS4", "space_group": "P-43m", "property": "electric field gradients and quadrupole couplings", "method": {"name": "r²SCAN", "program": "dft", "known_error": "In our tests on 74 crystals, 83 quadrupole couplings of various elements lay typically 10% from the measured ones, and within 25% four times in five, though small ones can be far off."}, "notes": ["The gradients are for atoms at rest. Vzz is the tensor's principal value of largest size. A coupling is the size of eQVzz/h, for the isotope's tabulated quadrupole moment Q (Stone, IAEA, INDC(NDS)-0833, 2021).", "Spin–orbit coupling is left out, which can move the gradients at and beside Sn. In our tests it moved some heavy elements' by next to nothing, and Bi's in Bi₂Se₃ by over half."], "caution": "Some of these results are doubtful; see the notes after them.", "values": {"sites": {"Cu": {"Vzz_1e21_V_per_m2": 0.84, "asymmetry": 0.0, "Vzz_axis": "along ⟨100⟩", "isotope": "63Cu", "quadrupole_coupling_size_MHz": 4.45, "highest_NQR_line_MHz": 2.22}, "Sn": {"Vzz_1e21_V_per_m2": 0.0}, "S": {"Vzz_1e21_V_per_m2": 10.8, "asymmetry": 0.0, "isotope": "33S", "quadrupole_coupling_size_MHz": 18.1, "highest_NQR_line_MHz": 9.04}}}, "structure": {"cell": {"a": 5.356}, "sites": [["Cu", "3c", 0, 0.5, 0.5], ["Sn", "1a", 0, 0, 0], ["S", "4e", 0.2627, 0.2627, 0.2627]], "relaxed_in": "r²SCAN", "starting_structure": "a calculated one, made by putting other elements into a structure from the Materials Project or the Crystallography Open Database and relaxing it with the learned potential PET-OMat"}, "ground_state": {"method": "r²SCAN", "program": "dft", "energy_above_hull_meV_per_atom": 0, "magnetic_order": "none"}, "notes_on_the_results": {"notes": ["Among the atoms of Cu, Vzz lies along 3 different directions.", "By Löwdin's projections, Cu's d orbitals hold 9.71 electrons, and dxy + dx²−y² − (dxz + dyz)/2 − dz² is +0.02, with z along the axis of Vzz. These counts move charge from anions to cations, so they compare only between sites with like neighbours, and to about 0.03 electron. A positive imbalance makes Vzz more positive, but uneven p orbitals, which aren't counted, often outweigh it.", "At S, a coarser mesh of k-points may change the gradient by up to a quarter, or by 0.04 × 10²¹ V/m² where it is small."]}, "run_times": {"this_property": ["r²SCAN single point with electric field gradients, 2 runs (8 atoms): 18 s (1,372 k-points) and 28 s (2,916 k-points) on 4 vCPUs (AMD EPYC).", "r²SCAN single point (8 atoms, 9×9×9 k-mesh): 15 s on 4 vCPUs (AMD EPYC).", "Together these used 4.1 vCPU-minutes."]}}